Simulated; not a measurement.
{"formula": "Sc5Mg24", "space_group": "I-43m", "property": "orbital make-up of the electronic states", "method": {"name": "r²SCAN, with Löwdin's projections of the states", "program": "our DFT code", "known_error": "In our tests on 61 crystals, our DFT code and VASP agreed within 0.05 eV on a centre and 1 point on a share nine times in ten, but another choice of orbitals often changes a share by 10 to 60% of itself, and typically moves a centre by 0.1 eV, or by 0.3 for an early metal's d and 0.7 for a metal's p."}, "notes": ["Our DFT code projects the states on free atoms' orbitals, made orthogonal by Löwdin's method, and our own script averages over energy, so counts and shares are approximate.", "A shell's centre is the mean energy of the middle 80% of its filled states, over all its element's atoms, and its marks are the means around their 10% and 90% points. Its count includes its share of the bonds, so a formally empty shell has one too.", "Energies are from the Fermi level, and states are counted down to −17 eV. A shell may have gaps between its marks, so its centre is a mean and needn't be a level. Weight in a distant band can pull a mark far out, and the centre too.", "Densities of states are of both spins, and are converged to about 5%, except beside narrow peaks and in dips. Those at the Fermi level are averaged over about 0.1 eV, so beside a steep edge they take in its tail.", "The d shell of Sc is wide enough to take in part of the neighbours' states, so its weight in the filled states and at the Fermi level can be too high.", "The remaining notes are on the crystal's structure and ground state.", "r²SCAN can give a metal moments that are too large, or that the real one lacks, and can choose the wrong order."], "caution": "Some of these results are doubtful; see the notes after them.", "structure": {"cell": {"a": 10.996}, "sites": [["Sc", "2a", 0, 0, 0], ["Sc", "8c", 0.1836, 0.1836, 0.1836], ["Mg", "24g", 0.0903, 0.0903, 0.7201], ["Mg", "24g", 0.1438, 0.1438, 0.4626]], "relaxed_in": "r²SCAN", "starting_structure": "a calculated one from the Alexandria database"}, "values": {"filled_shells": {"Sc 3d": {"electrons_per_atom": 2.1, "centre_eV": -0.94, "lower_mark_eV": -2.8, "upper_mark_eV": -0.1}}, "states_at_the_fermi_level_per_eV_per_atom": 0.6, "mean_states_per_eV_per_atom_in_ranges_from_the_fermi_level": {"−1.5 to 0 eV": 0.55, "−0.3 to 0 eV": 0.62, "0 to 0.3 eV": 0.63, "0 to 1.5 eV": 0.67}, "shares_at_the_fermi_level_percent": {"Sc 3d": 50, "the rest": 50}, "states_at_the_fermi_level_per_eV_per_atom_of_its_element": {"Sc 3d": 1.76}}, "ground_state": {"method": "r²SCAN", "program": "our DFT code", "energy_above_hull_meV_per_atom": 11, "magnetic_order": "ferromagnetic"}, "notes_on_the_results": {"notes": ["Within 1.5 eV of the Fermi level the density of states, per eV and atom and averaged over about 0.1 eV, is highest (1.03) at +1.05 eV. It stays above half of that from −0.93 to +1.28 eV. Within 1.5 eV of the Fermi level it is lowest (0.36) at +1.35 eV.", "The rest of the states lies in shells that aren't named, such as most elements' outer s, or in no orbital, as between the atoms. At the Fermi level it is so large that the named shells are a poor description. Most metals' empty p shells aren't projected on, so their neighbours' counts and shares take in part of that weight."]}, "run_times": {"this_property": ["Our DFT code, r²SCAN single point with density of states (29 atoms, 5×5×5 k-mesh, 9×9×9 k-mesh for the density of states, spin-polarised): 4.8 min on 16 vCPUs (Intel Xeon)."]}}